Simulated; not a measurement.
{"formula": "Na4Bi3VSe8", "space_group": "R-3m", "property": "magnetocrystalline anisotropy and orbital moments", "method": {"name": "r²SCAN with spin–orbit coupling, in the projected form, by second variation", "program": "dft", "known_error": "Our tests hardly cover such a crystal, and so don't give its error. r²SCAN has no unique form for spins that can tilt. On 60 random magnets with small cells, in the DFT code but with older PAW data and coarser k-meshes, the spin–orbit part in its multicollinear form, which we trust less, differed from the projected form's by a median of 21%, and had the other sign for 6. In the projected form, second variation came within 10% of self-consistent runs for 56 of the 58 of those that had both."}, "notes": ["These values belong to the calculated collinear order, which may well not be the real one, and another order would have others.", "With so heavy an element, second variation can be a third off a self-consistent result.", "The anisotropy is for 0 K, and includes the dipolar energy. We haven't tested the orbital moments against measurements.", "An element's sites are numbered as they come in the structure.", "The remaining notes are on the crystal's structure and ground state.", "Without spin–orbit coupling, the gap in r²SCAN+rVV10 of a compound of Pb, Bi or Po can be far wider than the real one, as it is in PbTe and Bi₂Te₃.", "r²SCAN+rVV10 can choose the wrong magnetic order, or give one to a crystal that really has none."], "caution": "Some of these results are doubtful; see the notes after them.", "values": {"anisotropy_constant_MJ_per_m3": -0.097, "anisotropy_energy_meV_per_magnetic_atom": -0.24, "easy_plane_at_right_angles_to": "[0.12 0.23 1]", "direction_is_clear_of_the_known_error": null, "spin_magnetisation_T": 0.06, "orbital_moments_μB": {"spins along [0.12 0.23 1]": {"V": -0.013, "Se2": 0.003}, "spins along a": {"V": -0.048, "Se2": 0.001}}}, "structure": {"cell": {"a": 8.186, "c": 20.777}, "sites": [["Na", "3a", 0, 0, 0], ["Na", "9e", 0.5, 0, 0], ["Bi", "9d", 0.5, 0, 0.5], ["V", "3b", 0, 0, 0.5], ["Se", "6c", 0, 0, 0.2492], ["Se", "18h", 0.1527, 0.8473, 0.5752]], "relaxed_in": "r²SCAN+rVV10", "starting_structure": "a calculated one from the Alexandria database"}, "ground_state": {"method": "r²SCAN+rVV10", "program": "dft", "energy_above_hull_meV_per_atom": 30, "magnetic_order": "ferromagnetic", "kind_of_order_is_decided_in_this_method": false}, "notes_on_the_results": {"notes": ["These values may be far off, even in sign, since it is an insulator whose V has 2 of one spin's d orbitals, and none of the other's, over 80% full.", "Spin–orbit coupling is added to the collinear state by second variation. In r²SCAN the spin moments within atomic spheres are V 1.95 μB. Without spin–orbit coupling, and on a rough k-mesh, the gap is about 0.5 eV.", "The spins come out lying in the plane at right angles to [0.12 0.23 1]. Along [0.12 0.23 1] they cost 0.242 meV per magnetic atom more, so K = −0.097 MJ/m³, to within about 0.001 from the k-points and their smearing. In our tests on insulators semilocal functionals have missed by as much as this K, so which direction is easiest is in some doubt. The order has less symmetry than the crystal, and these directions are for one of its domains.", "In meV per magnetic atom, the energy along a less that along [0.12 0.23 1] is made of −0.242 from spin–orbit coupling in second variation and −0.001 from the dipolar fields between the atoms (without a sample's shape). Half the change in each element's spin–orbit energy is Na +0.000, Bi −0.005, V −0.175, Se −0.081. That splits what two elements cause together equally between them, and would add up to the first part if second order were exact.", "Orbital moments are means over a site's atoms, projected on orthogonalised (Löwdin) atomic orbitals, in second variation, and positive where parallel to the atom's spin.", "The anisotropy field 2|K|/M would be 4.2 T, but no field, magnetic hardness or energy product is given as a value where μ₀M is under 0.2 T.", "The dipolar part is summed over the spin density of the run without spin–orbit coupling. It leaves out each atom's field on itself, taking an atom to be all the points that lie nearest to it. With touching spheres as the atoms, it would be −0.002 meV per magnetic atom, in place of −0.001.", "In its projected form, r²SCAN sees the spin density only along the direction that is being tested, so a tilt of the spins away from that direction has no exchange field.", "The finest k-mesh has 192 points, with a smearing of 0.05 eV. The directions are compared by their free energies at that smearing. The PAW data and the cutoff, of 495 eV, are the defaults of the DFT code.", "The remaining notes are on the crystal's structure and ground state.", "A distortion to a lower symmetry strains the crystal by up to 0.3% and shifts atoms by up to 0.01 Å, which is averaged out in the structure that is given."]}, "run_times": {"this_property": ["r²SCAN single point (32 atoms, 24 k-points, spin-polarised): 82 s on 16 vCPUs (Intel Xeon).", "NumPy and SciPy, dipolar sum over the spin density: 23 s on 16 vCPUs (Intel Xeon).", "r²SCAN single point with force-theorem magnetic anisotropy, continued from the converged state, 2 runs (32 atoms, 24 k-points, spin-polarised): 2.5 min and 9.6 min (192-point k-mesh for the non-self-consistent bands) on 16 vCPUs (Intel Xeon).", "Together these used 3.7 vCPU-hours."]}}